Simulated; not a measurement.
{"formula": "Cs2Rb3Br5", "space_group": "C2/m", "property": "spin–orbit splittings at the band edges", "method": {"name": "r²SCAN with spin–orbit coupling", "program": "dft", "known_error": "In our tests on 11 semiconductors with no atom heavier than tellurium, r²SCAN's split-off energies were typically 5% under the measured ones (in Carrier and Wei, arXiv:cond-mat/0403409), while its gaps are usually too narrow, and its spin splittings have had only one test against measurement (Sakano et al., arXiv:1205.3005)."}, "notes": ["The bands, and so the gap, were made self-consistent with spin–orbit coupling, with no atom moved.", "The crystal has an inversion, which with time reversal keeps every level twofold, so no band's spins are split.", "The remaining notes are on the crystal's structure and ground state.", "The gap of a halide in r²SCAN+rVV10 is typically 25 to 35% too narrow, by our tests."], "structure": {"cell": {"a": 17.857, "b": 4.737, "c": 12.73, "beta": 126.7}, "sites": [["Cs", "4i", 0.17, 0, 0.7689], ["Rb", "2a", 0, 0, 0], ["Rb", "4i", 0.3864, 0, 0.6265], ["Br", "2d", 0, 0.5, 0.5], ["Br", "4i", 0.2076, 0, 0.3034], ["Br", "4i", 0.4027, 0, 0.0834]], "relaxed_in": "r²SCAN+rVV10", "starting_structure": "a calculated one from the Alexandria database"}, "values": {"r²SCAN_gap_without_the_coupling_eV": 4.63, "r²SCAN_gap_with_the_coupling_eV": 4.52, "valence_top_at": "Γ", "conduction_bottom_at": "Γ", "valence_spin_splitting_meV": 0, "valence_spin_splitting_coefficient_α_eV_Å": 0, "conduction_spin_splitting_meV": 0, "conduction_spin_splitting_coefficient_α_eV_Å": 0}, "ground_state": {"method": "r²SCAN+rVV10", "program": "dft", "energy_above_hull_meV_per_atom": 54, "magnetic_order": "none"}, "notes_on_the_results": {"notes": ["Without the coupling, neither edge is a threefold level that lies clear of the other bands, so no split-off energy is given."]}, "run_times": {"this_property": ["r²SCAN single point, 2 runs (10 atoms): 9 s (24 k-points) and 19 s (108 k-points) on 4 vCPUs (Intel Xeon).", "r²SCAN single point with band energies (10 atoms, 24 k-points, bands at 74 k-points): 11 s on 16 vCPUs (Intel Xeon).", "r²SCAN single point with band energies (10 atoms, 24 k-points, bands at 5 k-points): 12 s on 4 vCPUs (Intel Xeon).", "r²SCAN+SOC single point with band energies (10 atoms, 24 k-points, with a search for the band edges over many further k-points): 16 s on 16 vCPUs (Intel Xeon).", "Together these used 9.9 vCPU-minutes."]}}